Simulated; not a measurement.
{"subject": "Segregation of Cl in place of Cu to the metastable form of the Σ5 (310)[001] symmetric tilt boundary of CuAl2 (θ phase)", "series": ["Guests in place of Cu at the metastable form of the Σ5 (310)[001] symmetric tilt boundary of CuAl2 (θ phase), in which the guest changes", "Cl in place of Cu at the grain boundaries of CuAl2 (θ phase), in which the boundary changes"], "method": "Plane-wave PAW r²SCAN, at a cutoff of 450 eV, with no spin–orbit coupling, zero-point energy or entropy. The periodic cell has 168 sites and one guest for every 0.91 nm² of the boundary, 9.6 Å from its images. Its size is fixed, and its second boundary, whose atoms are held, is 13.4 Å away. The learned potential PET-MAD proposed forms at the boundary from 29 starts. r²SCAN relaxed 5 of those forms, mostly the likeliest to be lowest. The perfect crystal, in a cell of 96 sites, was searched likewise. Throughout, the perfect crystal included, the guest replaces one Cu atom. It may prefer another sort of site, which isn't compared here. A guest beside a vacancy wasn't tried, and a large one may lie lower there. Relaxations ran to 0.015 eV/Å, looser than the program's default, on 4 k-points with a Gaussian smearing of 0.25 eV. Each energy is a single point on 23 k-points, at a smearing of 0.15 eV, with a search for lower electronic states, extrapolated to no smearing. In those the program solves a few k-points and interpolates to the rest, which isn't its default, and the search's trials take a coarser mesh. The other cells' meshes are about as dense. The other methods are such single points on r²SCAN's lowest structures, scaled to their own volume of CuAl2: PBEsol (390 eV, lengths × 1.0011) and RPBE (390 eV, lengths × 1.0199). Neighbours are an element's atoms up to 1.25 times as far as its nearest. A Bader charge is left out where the program warned that the basins are ill-defined. A segregation energy is a form's energy less that of the guest's lowest form in the perfect crystal, so a negative one means that the boundary binds it. Whether the guest would dissolve or precipitate isn't tested.", "known_errors": "In our tests on 6 cases in conducting compounds, twice the area moved the lowest segregation energy by 0.03 eV on average (3% of the mean size, and at most 0.05 eV), and the change in the work of separation by 0.02 eV on average (2% of the mean size, and at most 0.03 eV). Harder searches on other potentials found a form over 0.05 eV lower, in the bulk or at the boundary, in 1 of 20 random cases, and on the faces in 1 of 20. The wider cells were of NiAl, RuAl and TiN, the searches were in those, ZrN and TaN, and neither had a silicide or an antisite.", "lab_check": "Too few measurements could be compared to pass or fail our segregation energies in conducting compounds. Against the only one, a loosely measured free energy in NiAl, r²SCAN bound the guest too strongly, by 438% of the measured size.", "clean_boundary": {"method": "r²SCAN", "crystal": "θ phase", "sigma": 5, "disorientation_deg": 36.87, "energy_J_m2": 0.562, "excess_volume_A": 0.13, "work_of_separation_J_m2": 2.14, "roomiest_hole_radius_A": 2.15, "roomiest_hole_radius_in_the_bulk_A": 1.85, "repeat_in_coincidence_cells": 1, "found_by": "A search of 3,098 trials on interatomic potentials, ranked by the learned PET-MAD, varied the grains' slide, the boundary's number of atoms and its repeat, at the crystal's composition. r²SCAN relaxed the lowest candidates, and this is the lowest of those that ended soundly, or the simplest that ties with it. "}, "doubts": ["Some of these results are doubtful; see the notes after them."], "in_the_perfect_crystal": [{"form": "off its site, with one Cu site left empty 2.8 Å away", "r²SCAN": {"site_without_the_guest": {"neighbours": "2 Cu at a mean 2.40 Å and 8 Al at a mean 2.56 Å", "Voronoi_volume_A3": 12.1}, "guest_off_that_site_A": 2.82, "guest_to_neighbours_A": {"Al": [2.3, 2.3, 2.41, 2.42], "Cu": [3.12, 3.12, 3.26, 3.68, 3.69, 3.85, 3.86, 3.86, 3.86]}, "guest_Voronoi_volume_A3": 16.5, "largest_move_of_the_host_A": 0.69}}], "at_the_boundary": [{"form": "off its site, 0.4 Å from the plane, with one Cu site (the roomiest) left empty 1.5 Å away", "such_places_per_nm2": 4.39, "r²SCAN": {"site_without_the_guest": {"neighbours": "2 Cu at a mean 2.40 Å and 8 Al at a mean 2.61 Å", "Voronoi_volume_A3": 13.3}, "guest_off_that_site_A": 1.53, "guest_to_neighbours_A": {"Al": [2.23]}, "guest_Voronoi_volume_A3": 22.4, "largest_move_of_the_host_A": 3.31, "segregation_energy_eV": -1.83}}, {"form": "off its site, 1.2 Å from the plane, with one Cu site left empty 1.8 Å away", "such_places_per_nm2": 4.39, "r²SCAN": {"site_without_the_guest": {"neighbours": "2 Cu at a mean 2.40 Å and 8 Al at a mean 2.57 Å", "Voronoi_volume_A3": 12.3}, "guest_off_that_site_A": 1.77, "guest_to_neighbours_A": {"Al": [2.36, 2.38, 2.38], "Cu": [2.89, 3.19, 3.2]}, "guest_Voronoi_volume_A3": 18.5, "largest_move_of_the_host_A": 1.31, "guest_Bader_charge_e": -1.09, "segregation_energy_eV": -1.38}}, {"form": "off its site, 1.1 Å from the plane, with one Cu site (the tightest) left empty 1.6 Å away", "such_places_per_nm2": 4.39, "r²SCAN": {"site_without_the_guest": {"neighbours": "2 Cu at a mean 2.40 Å and 8 Al at a mean 2.57 Å", "Voronoi_volume_A3": 12.3}, "guest_off_that_site_A": 1.59, "guest_to_neighbours_A": {"Cu": [2.26], "Al": [2.47, 2.63, 2.65, 2.97]}, "guest_Voronoi_volume_A3": 18.0, "largest_move_of_the_host_A": 1.8, "segregation_energy_eV": -0.57}}], "lowest_form": {"segregation_energy_eV": {"r²SCAN": -1.83, "PBEsol": -1.74, "RPBE": -1.66}, "agreement": "The methods agree on the sign. In r²SCAN, PBEsol and RPBE the boundary binds the guest. They span 0.17 eV, or 9% of the largest."}, "cohesion": {"method": "The cell is parted at the weakest cut that was found for the clean boundary (others may be as weak) by 13 Å of vacuum, with a dipole correction, and relaxed. The change in the work of separation is the guest's energy on the faces less that in its lowest form at the boundary (Rice and Wang's measure), so a positive one strengthens it and a negative one embrittles it. This is ideal brittle parting, with no plasticity, and it matters only as far as the guest gathers there. r²SCAN relaxed 4 of the potential's forms on the faces.", "lab_check": "Too few measurements could be compared to pass or fail our changes to cohesion in conducting compounds. r²SCAN had the right sign for 0 of 2 guests that mechanical tests find to strengthen NiAl's boundaries, or for 2 of 2 with the guest left where the cut finds it. No other compound was checked.", "with_the_guest_in_its_lowest_form_on_or_just_under_either_face": {"form": "1.6 Å beyond the outermost plane of a face that ends in Al and Cu, with one Cu site left empty 2.6 Å away", "r²SCAN": {"site_without_the_guest": {"neighbours": "2 Cu at a mean 2.40 Å and 5 Al at a mean 2.50 Å"}, "guest_off_that_site_A": 2.62, "guest_to_neighbours_A": {"Al": [2.2], "Cu": [2.41]}, "largest_move_of_the_host_A": 0.46, "guest_Bader_charge_e": -0.79, "change_in_work_function_eV": 0.1, "segregation_energy_eV": -4.01}, "change_in_work_of_separation_eV_per_guest": {"r²SCAN": -2.19, "PBEsol": -2.09, "RPBE": -2.03}, "at_this_coverage": {"r²SCAN": {"J_m2": -0.39, "percent_of_the_clean_work": -18.0}}, "agreement": "The methods agree on the sign. In r²SCAN, PBEsol and RPBE it lowers the work of separation of the boundary. They span 0.16 eV, or 7% of the largest."}, "with_the_guest_left_where_that_cut_finds_it": "the same form"}, "structure": {"about": "The lowest form at the boundary, relaxed in r²SCAN, in Å, from the guest outwards. The boundary is normal to z.", "cell": [[9.599, 0.0, 0.0], [-2.4, 9.489, 0.0], [0.0, 0.0, 26.826]], "atoms": "Cl 0.00 0.00 0.00; Al -0.19 1.88 1.19; Al -0.05 -2.26 1.81; Al -0.01 -0.90 -2.88; Al 2.35 -0.45 2.07; Al 2.38 0.38 -2.11; Al -2.38 0.37 -2.11; Al -2.88 -0.16 1.79; Al 2.18 -2.72 0.52; Al -2.33 -2.62 0.52; Al 0.05 2.37 -2.70; Al -2.11 2.91 -1.02; Cu 3.51 -1.16 -0.56; Al -0.07 -3.72 -0.57; Cu 1.07 1.35 3.39; Al 2.31 2.84 -1.03; Cu -3.58 1.37 -0.16; Cu -3.69 -1.02 -0.52; Cu -1.35 1.33 3.39; Al 3.75 1.09 0.31; Al -0.11 -0.78 3.92; Al 2.29 -2.60 -2.20; Al 0.10 4.10 -0.27; Al -2.32 -2.62 -2.17; Al 2.31 2.90 1.79; Al -2.70 2.74 1.77; Cu -1.20 0.82 -4.27; Cu 1.21 0.81 -4.28; Al -2.47 -2.73 3.24; Al -0.08 3.59 3.43; Cu -1.28 -4.48 1.72; Al 2.33 -2.89 3.31; Cu 1.11 -4.59 1.71; Cu 3.48 1.34 3.40; Al 0.00 -3.33 -3.97; Cu -3.74 1.36 3.58; Cu -1.16 4.62 -2.44; Cu 1.24 4.62 -2.42; Al -2.42 -1.42 -4.58; Al 4.69 -2.11 1.57; Al 2.44 -1.40 -4.60; Al 4.78 -0.90 -2.77; Al -2.43 3.04 -4.05; Al 2.30 -0.16 5.12; Al 2.47 3.06 -4.04; Cu 3.62 0.82 -4.26; Cu -3.60 0.80 -4.29; Al -2.50 -0.17 5.16; Al -0.10 -4.15 3.96; Al -4.75 2.20 -2.48; Cu 3.54 -4.37 1.72; Al -0.10 1.64 5.70; Cu -3.68 -4.39 1.60; Al 0.00 -0.74 -5.91; Al 4.80 -3.47 -0.69; Al -4.75 3.70 -0.12; Cu 1.12 -2.42 5.43; Cu -1.29 -2.42 5.43; Al 4.70 -0.82 3.85; Cu -3.59 4.52 -2.37; Cu 3.65 4.54 -2.31; Al 2.30 2.93 5.05; Al 0.01 2.45 -5.78; Al -2.50 2.93 5.09; Cu 3.54 -2.42 5.44; Al -4.96 3.55 3.31; Al -2.39 -4.62 -4.60; Cu -1.19 -2.97 -6.18; Cu 1.21 -2.97 -6.19; Al -0.06 -0.77 6.93; Cu -3.68 -2.43 5.41; Al 2.44 -4.60 -4.64; Al -2.40 1.05 -6.51; Al 2.42 1.05 -6.50; Al 4.84 -3.29 -3.95; Al 4.75 -4.14 3.92; Al 4.81 -0.72 -5.95; Al -4.92 1.63 5.75; Cu -3.59 -2.97 -6.18; Cu 3.62 -2.96 -6.19; Al 2.34 -4.64 5.78; Al -2.47 -4.67 5.69; Al -4.80 2.44 -5.80; Al 2.35 1.02 7.53; Al -2.45 1.03 7.56; Al -2.40 4.29 -6.41; Al 2.40 4.29 -6.41; Cu 1.14 3.25 7.32; Cu -1.27 3.26 7.31; Al -0.08 -4.00 7.05; Al -2.39 -1.34 -7.78; Al 2.41 -1.34 -7.78; Al 2.34 -2.20 7.66; Al 0.00 0.45 -8.32; Al -2.46 -2.19 7.65; Al 4.74 -0.79 6.95; Cu -1.20 2.72 -7.99; Cu 1.20 2.71 -8.00; Cu 3.53 3.27 7.31; Cu -3.67 3.26 7.33; Al 0.01 -2.65 -8.43; Al -0.05 1.66 8.87; Cu 3.60 2.71 -8.00; Cu -3.60 2.71 -8.01; Cu 1.17 -0.55 9.14; Cu -1.24 -0.55 9.15; Al -2.40 -4.54 -7.77; Al 2.41 -4.53 -7.78; Al 4.75 -4.00 7.06; Al -4.80 0.45 -8.35; Cu 3.55 -0.55 9.16; Al -0.03 -2.80 9.44; Cu -3.63 -0.55 9.17; Al -2.39 1.10 -9.53; Al 2.40 1.10 -9.53; Al 4.81 -2.64 -8.44; Cu -1.20 -1.04 -10.06; Cu 1.20 -1.04 -10.07; Al -4.86 1.66 8.86; Al 2.37 -4.60 8.89; Al -2.44 -4.59 8.89; Al 2.36 3.54 9.55; Al -2.44 3.54 9.56; Al -0.01 2.99 -10.17; Al 2.40 4.39 -9.50; Al -2.40 4.39 -9.50; Cu 3.60 -1.04 -10.08; Cu -3.60 -1.04 -10.08; Al -2.41 -3.26 -10.16; Al 2.39 -3.25 -10.17; Al 4.77 -2.79 9.44; Al 2.38 1.10 10.73; Al -2.42 1.10 10.73; Al 2.38 -2.04 10.85; Al -2.42 -2.05 10.84; Al -0.02 -0.20 11.31; Al -0.01 2.86 11.22; Al -0.01 0.57 -11.62; Al -4.81 3.00 -10.18; Al -0.01 -2.56 -11.68; Cu 1.19 -4.31 11.14; Cu -1.23 -4.31 11.15; Al 2.39 2.34 -11.79; Al -2.41 2.34 -11.79; Al 4.77 -0.20 11.32; Cu 3.57 -4.31 11.15; Cu -3.61 -4.32 11.14; Al -4.81 2.86 11.21; Al -4.81 0.57 -11.62; Cu 1.21 4.69 -11.71; Cu -1.23 4.69 -11.71; Al 2.39 -0.74 -12.44; Al -2.41 -0.74 -12.44; Al -0.01 -2.52 12.45; Al 4.79 -2.56 -11.68; Cu 1.21 1.18 12.99; Cu -1.23 1.18 12.99; Cu 3.57 4.69 -11.71; Cu -3.59 4.69 -11.71; Al -0.01 3.06 -12.94; Al 2.39 3.70 12.73; Al -2.41 3.70 12.73; Cu 3.57 1.18 12.99; Cu -3.59 1.18 12.99; Al 4.79 -2.52 12.45; Al 2.39 -3.42 13.38; Al -2.41 -3.42 13.38; Al -4.81 3.06 -12.94"}, "notes_on_the_results": {"doubts": ["Some forms at the boundary were set aside, since their host stayed below the clean cell's energy without the guest. So that cell isn't its own lowest form.", "A form that counts at the boundary moves three or more of the host's atoms by over 0.6 Å in this narrow cell, so its energy may depend on the coverage. "]}, "run_times": ["relaxations with the learned potential PET-MAD, which propose the guest's sites, 3 runs (96 to 168 atoms): 146 to 348 s each on 16 vCPUs (AMD EPYC, Intel Xeon).", "r²SCAN relaxation, 25 runs (96 to 168 atoms): 61 to 901 s each on 8 vCPUs (AMD EPYC, Intel Xeon).", "r²SCAN single point, with a search for lower electronic states, in the DFT code, 2 runs (96 atoms): 344 to 375 s each on 8 vCPUs (AMD EPYC).", "PBEsol stresses of the perfect crystal, for its lattice, in the DFT code (6 atoms): 51 s on 16 vCPUs (AMD EPYC).", "PBEsol single point, with a search for lower electronic states, in the DFT code, 2 runs (96 atoms): 145 to 161 s each on 8 vCPUs (AMD EPYC).", "RPBE stresses of the perfect crystal, for its lattice, in the DFT code (6 atoms): 49 s on 16 vCPUs (AMD EPYC).", "RPBE single point, with a search for lower electronic states, in the DFT code, 2 runs (96 atoms): 150 to 208 s each on 8 vCPUs (AMD EPYC).", "r²SCAN single point, with a search for lower electronic states, in the DFT code, 4 runs (168 atoms): 38 to 49 s each on one H200.", "r²SCAN single point, with a search for lower electronic states, in the DFT code, 3 runs (168 atoms): 631 to 732 s each on 16 vCPUs (AMD EPYC).", "PBEsol single point, with a search for lower electronic states, in the DFT code, 4 runs (168 atoms): 19 to 32 s each on one H200.", "RPBE single point, with a search for lower electronic states, in the DFT code, 4 runs (168 atoms): 22 to 31 s each on one H200."]}